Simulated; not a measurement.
{"material": "amorphous Ta₄₄Al₃₆Hf₁₃Si₇ oxide", "nominal_atomic_percent": {"Al": 11.84, "Hf": 4.28, "O": 67.11, "Si": 2.3, "Ta": 14.47}, "how_its_cells_were_made": "The learned potential PET-MAD-S 1.6 cooled 6 melts of about 99 atoms (starting temperature 4100 to 4500 K) at 90 to 98 K/ps, with its pressure corrected to DFT's, to 45% of their starting temperature, and then to 300 K in a few ps. VASP, in r²SCAN+rVV10 without spin, then relaxed each glass's atoms and volume at 0 K. Springs kept the hot anions from pairing. So fast a quench leaves more disorder than a real glass has, and the composition may really crystallise or unmix.", "cell": "Number 5 of 6. One cell's values scatter about the glass's.", "atoms_in_the_cell": {"Al": 12, "Hf": 4, "O": 65, "Si": 2, "Ta": 14}, "structure": {"method": "A learned potential's quench, last relaxed in r²SCAN+rVV10 by our DFT code.", "cubic_cell_side_angstrom": 10.762, "positions_angstrom": {"Al": [[9.25, 2.71, 5.61], [8.17, 3.48, 2.34], [5.98, 3.09, 0.66], [6.67, 2.79, 4.73], [0.5, 2.63, 2.67], [2.85, 9.88, 6.15], [5.4, 10.47, 3.91], [2.89, 3.61, 0.11], [4.72, 3.95, 3.24], [5.53, 8.36, 8.77], [4.81, 0.84, 6.26], [5.31, 5.12, 6.29]], "Hf": [[2.49, 6.85, 7.61], [4.23, 0.71, 9.31], [0.43, 1.01, 7.68], [4.27, 9.36, 1.3]], "O": [[7.44, 2.76, 6.4], [3.91, 5.49, 3.08], [5.38, 4.07, 7.85], [1.35, 1.03, 2.85], [10.2, 7.27, 0.21], [7.88, 8.6, 0.89], [10.21, 9.45, 5.6], [4.96, 6.86, 5.2], [3.88, 2.36, 6.43], [3.23, 5.29, 10.53], [3.61, 2.63, 3.57], [4.22, 3.06, 1.16], [1.73, 2.76, 1.14], [9.02, 6.18, 8.84], [6.06, 8.78, 7.19], [2.71, 8.15, 6.11], [8.2, 3.17, 9.04], [5.75, 2.1, 9.9], [6.75, 6.01, 6.63], [4.85, 7.44, 0.91], [9.0, 10.34, 3.31], [6.01, 4.77, 0.06], [5.83, 1.0, 7.72], [1.59, 5.07, 8.16], [2.22, 8.82, 0.8], [6.27, 3.32, 2.55], [8.83, 8.89, 8.76], [1.73, 6.19, 4.85], [5.91, 1.22, 4.76], [9.95, 5.85, 4.22], [5.52, 4.12, 4.87], [10.39, 1.9, 4.26], [3.79, 0.54, 0.56], [4.89, 9.59, 9.86], [6.11, 9.9, 2.24], [0.28, 6.94, 7.27], [8.44, 5.23, 2.13], [10.68, 9.71, 0.39], [3.61, 8.31, 3.05], [1.45, 0.15, 5.72], [10.22, 1.35, 9.51], [1.35, 2.69, 7.21], [7.5, 7.14, 3.77], [8.29, 3.14, 4.11], [9.83, 4.12, 6.66], [3.53, 10.76, 7.52], [2.05, 0.45, 9.51], [0.72, 9.37, 3.15], [4.36, 6.99, 8.62], [0.98, 4.08, 3.45], [3.93, 0.01, 2.88], [0.36, 9.75, 8.11], [8.51, 7.71, 6.24], [4.31, 10.2, 5.28], [9.47, 7.78, 2.63], [6.63, 7.26, 9.65], [3.54, 5.22, 6.64], [7.74, 2.7, 0.72], [9.85, 2.86, 1.65], [10.52, 4.14, 9.78], [1.1, 6.57, 2.44], [6.68, 9.28, 4.5], [9.67, 1.27, 6.59], [2.01, 8.04, 9.09], [3.23, 2.82, 9.27]], "Si": [[8.82, 6.35, 3.18], [0.73, 5.6, 3.74]], "Ta": [[6.62, 2.71, 8.16], [9.92, 8.47, 7.13], [9.47, 2.74, 10.45], [1.3, 9.59, 9.9], [3.4, 6.91, 4.16], [0.48, 8.21, 1.66], [0.09, 0.03, 4.29], [7.8, 9.02, 2.83], [6.68, 7.7, 5.81], [10.38, 5.12, 8.09], [3.1, 1.56, 2.17], [8.52, 7.66, 10.11], [2.98, 3.52, 7.51], [4.89, 6.14, 10.39]]}}, "density": {"method": "The volume that VASP's r²SCAN+rVV10 gave after the learned potential's quench.", "known_error": "It was 4% from the measured density (root mean square) in 45 oxide glasses and dense films.", "g_per_cm3": 6.22}, "thermal_conductivity": {"method": "Calculated by the harmonic theory of Allen and Feldman, in r²SCAN+rVV10 without spin, by our plane-wave PAW DFT code. That relaxed the cell's atoms again at its volume, to 0.003 eV/Å, and found its force constants by perturbation theory, at 500 eV and Γ. They were interpolated to 4×4×4 wavevectors, with the long-ranged forces of the Born charges. A mode's diffusivity sums its couplings to the others by the heat flux, and we gave that sum's delta function a Gaussian's standard deviation of 1.3 meV, which is four spacings of the lower half of the modes. The modes have Bose–Einstein statistics, and the structure is frozen at every temperature. Anharmonicity, the long free paths of sound waves, any electrons' heat and a film's interfaces are left out.", "known_error": "It usually reads low, and it failed its check on films. For about 55 bulk oxide glasses at room temperature, it gave a median 0.8 of the measured value, and 0.65 to 1.1 for eight in ten. About a quarter of those were measured as diffusivities, which we multiplied by our own heat capacities. For 19 oxide and nitride films the median was 0.8 too, but that range was 0.5 to 1.6, and it predicted the changes between one laboratory's films no better than assuming none. In–Zn and In–Ga–Zn oxides read 0.45 to 0.75, and no oxide of Hf or Zr could be checked. Other temperatures are nearly unchecked, and the cold values can be much lower still, as Si₃N₄'s was at 100 K.", "cautions": ["Some of these results are doubtful; see the notes after them."], "at_300_k_w_per_m_k": 0.777, "along_x_y_and_z_at_300_k_w_per_m_k": [0.787, 0.782, 0.761], "by_temperature_w_per_m_k": {"100 K": 0.372, "150 K": 0.521, "200 K": 0.632, "250 K": 0.715, "300 K": 0.777, "400 K": 0.859, "500 K": 0.907, "600 K": 0.937}, "notes_on_the_results": {"cautions": ["In this cell, some interpolated modes away from Γ are imaginary, and are left out."]}}, "dielectric_response": {"method": "Perturbation theory in r²SCAN+rVV10 by our DFT code, on a shifted 2×2×2 mesh, with the ions' part from the harmonic modes at Γ. One soft mode can dominate that part in a cell.", "known_error": "These weren't themselves checked against measurements. In 356 oxide cells both constants were a median 2% above those of a method in VASP, whose static constant erred by about 25% against measured oxides. That one was 1.6 to 1.8 times too high for five of nine films with much La or Zr, and only 0.4 to 0.6 of the four highest measured constants, those of Nb₂O₅, SrTa₂O₆, LaLuO₃ and a bismuth borate.", "electronic_dielectric_constant": 3.63, "static_dielectric_constant": 15.6, "mean_born_charges_e": {"Al": 3.09, "Hf": 5.07, "O": -2.18, "Si": 3.32, "Ta": 5.56}}, "run_times": ["r²SCAN+rVV10 relaxation, perturbation theory with a field and Allen–Feldman sums in our DFT code (97 atoms): 580 s on 16 vCPUs (AMD EPYC)."]}